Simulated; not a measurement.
{"formula": "Tl2PbOsO6", "space_group": "R-3", "property": "effective masses", "method": {"name": "r²SCAN without spin–orbit coupling or phonons, as the bare bands' conductivity masses, averaged over each edge's carriers at 300 K", "program": "The DFT code and BoltzTraP2 26.3.1", "known_error": "We have no test on the edges of a gap that may lie between d levels, whose masses depend strongly on the functional."}, "notes": ["A carrier's mass is the harmonic mean over directions.", "The distance to the next band is the least at one k-point, among the states within 0.1 eV of the edge.", "Spin–orbit coupling on its heavy atoms can change the masses markedly.", "Coordinates of k are in the reciprocal axes of the conventional cell.", "The remaining notes are on the crystal's structure and ground state.", "The ground state's two gaps alone don't show whether spin–orbit coupling has inverted the bands.", "With spin–orbit coupling a gap in r²SCAN is usually too narrow, unless the bands are inverted, so it needn't be nearer the real one than the gap without."], "caution": "Some of these results are doubtful; see the notes after them.", "structure": {"cell": {"a": 6.188, "c": 13.946}, "sites": [["Tl", "6c", 0, 0, 0.2524], ["Pb", "3a", 0, 0, 0], ["Os", "3b", 0, 0, 0.5], ["O", "18f", 0.0657, 0.4535, 0.2445]], "relaxed_in": "r²SCAN", "starting_structure": "a calculated one, made by putting other elements into a structure from the Materials Project or the Crystallography Open Database and relaxing it with the learned potential PET-OMat"}, "values": {"electron_mass_mₑ": 1.1, "electron_masses_by_direction_mₑ": {"in the ab plane": 1.3, "along c": 0.79}, "electron_density_of_states_mass_mₑ": 2.5, "effective_density_of_conduction_states_at_300_K_per_cm3": 9.9e+19, "conduction_bottom_at": "Γ", "distance_to_the_next_conduction_band_eV": 0.0, "hole_mass_mₑ": 0.38, "hole_masses_by_direction_mₑ": {"in the ab plane": 0.35, "along c": 0.45}, "hole_density_of_states_mass_mₑ": 0.37, "effective_density_of_valence_states_at_300_K_per_cm3": 5.8e+18, "valence_top_at": "zone-boundary point k = (0, 0, 1.5)", "distance_to_the_next_valence_band_eV": 0.49}, "ground_state": {"method": "r²SCAN", "program": "dft", "energy_above_hull_meV_per_atom": 55, "magnetic_order": "none"}, "notes_on_the_results": {"notes": ["Two bands meet at the conduction bottom, to within 5 meV.", "Spin–orbit coupling may invert these bands, which would make these masses false.", "The remaining notes are on the crystal's structure and ground state.", "In r²SCAN, a gap as narrow as this crystal's is often half the real one, or less."]}, "run_times": {"this_property": ["r²SCAN single point with band energies, 2 runs (10 atoms, 162 k-points): 8 s (bands at 60 k-points) and 11 s (bands at 49 k-points) on 4 vCPUs (Intel Xeon).", "r²SCAN single point with band energies, 4 runs (10 atoms, 162 k-points): from 9 s (bands at 320 k-points) to 12 s (bands at 288 k-points) on 16 vCPUs (AMD EPYC), summing to 42 s.", "BoltzTraP2, band interpolation and Boltzmann transport (10 atoms, 4 bands, 624 irreducible k-points): 32 s on 4 vCPUs (Intel Xeon).", "Together these used 15 vCPU-minutes."]}}